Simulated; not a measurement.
{"material": "amorphous SiO₂/largely crystalline HfO₂ with an oxide layer of 50% B and 50% Sr", "family": "dipole layers between amorphous silica and largely crystalline hafnia", "design": {"dopant": "B", "codopant": "Sr", "share": 50}, "added_cations_1e14_per_cm2": {"B": 3.63, "Sr": 3.63}, "method": "Learned potentials made this structure. NEP89 quenched the two films, and PET-MAD relaxed them, and then, with every mass set to 25 u, melted the middle of the stack at 5000 K, held it at 3200 K for 4.5 ps, cooled it to 1400 K in 9 ps and then to 100 K, and relaxed it. r²SCAN at 500 eV (PAW, Γ point, dipole correction) then relaxed it for up to 12 steps, towards 0.12 eV/Å. Atoms tagged 0 stayed where the potentials put them, and those tagged 2 moved as one body. The undoped stacks' and crystalline oxides' values were calculated beforehand in the DFT code, with the same PAW files. A threshold shift is the vacuum step of a blank, which is the same stack with a layer of HfO₂, less this stack's.", "check_against_measurements": "This method missed its check: for six elements, differences between mean shifts were 0.32 V off, where 0.25 was allowed and predicting no change gives 0.44. That supports a large change's direction, and not its size. The other quantities are unchecked. No measured shift was compared for B. Measured with Sr alone, in other stacks: the most negative of five caps of unknown dose (Kirsch et al., Applied Physics Letters, 2008), whose shifts were 0.25 to 0.6 V in size (Sivasubramani et al., VLSI Symposium 2007).", "limits": "There is no silicon channel, gate metal or fixed charge, and the layer was put at the interface by hand. The potentials have no explicit long-range electrostatics. PET-MAD's energies favour large dipoles more than r²SCAN's do, so it probably exaggerates differences between layers. The slab's free faces can set its gap. The melt's height is fixed by an assumed volume for each oxide, which the added thickness mostly repeats.", "note": "This is one small glass. Its step scatters from glass to glass by 0.6 to 1.2 V, depending on the layer, so only the mean of many is a prediction. A state's shares are as the DFT code divides it among the atoms, and another division would give other shares.", "zero_of_the_shifts": "The blank only adds HfO₂ to HfO₂, which should shift nothing, yet its vacuum step lies 0.26 ± 0.05 V from that of the stack with no layer, for an unknown cause. So the zero of these shifts is unsure by about that much, and those from the blank were mostly more negative than the measured ones.", "threshold_shift_of_all_cells_V": {"mean": -0.779, "standard_error": 0.09, "cells": 127, "mean_from_the_stack_with_no_layer": -0.516}, "r2SCAN": {"vacuum_step_hafnia_less_silica_eV": -0.468, "slab_gap_eV": 3.858, "highest_filled_state_shares": {"O": 0.94, "Si": 0.01, "Hf": 0.03, "B": 0.0, "Sr": 0.02}, "lowest_empty_state_shares": {"O": 0.39, "Si": 0.0, "Hf": 0.61, "B": 0.0, "Sr": 0.0}, "threshold_shift_V": -1.032, "largest_force_left_eV_per_angstrom": 0.103, "dopants": {"B": {"effective_coordination_number": 2.95, "oxygen_bond_angstrom": 1.377, "share_of_its_oxygens_on_Si": 0.25, "share_of_its_oxygens_on_Hf": 0.58}, "Sr": {"effective_coordination_number": 5.4, "oxygen_bond_angstrom": 2.57, "share_of_its_oxygens_on_Si": 0.56, "share_of_its_oxygens_on_Hf": 0.5}}, "Si_O_Si_bridges": 43, "oxygens_on_one_Si": 10, "O_O_bonds": 0}, "structure_from_the_learned_potentials": {"cell_angstrom": [10.5, 10.5, 29.0], "elements": "O Si O O O O Si O O O Si O O O Si O O Si O Si O Si O O O Si O Si Si O Si Si O O O O Si O O O O O Si O O O O O Si Si Si Si O O O O O O O O Si O O Si Si Si O O Si O Si O O Hf O Hf Hf Hf Hf O Hf O Hf Hf O O Hf O Hf O Hf O Hf O O Hf O O O Hf O Hf O O O O O O O O O O Hf O O O O O O O O O O O Hf Hf Hf O Hf O O Hf O O O O Hf O Hf O Hf O O O B B B O Sr Sr Sr O O O O O B O Sr O O O", "tags": "010100001001101001000101011101000010001111011110110101011011111010010011112211221221121212112222111112212221122121222111122212211112121112222121111111111111111111", "positions_angstrom": [[2.121, 7.28, 5.276], [5.923, 8.264, 9.912], [10.264, 1.556, 8.011], [6.353, 3.124, 13.282], [2.691, 8.242, 7.765], [8.355, 8.876, 6.83], [4.831, 10.38, 6.16], [0.05, 10.174, 6.05], [7.184, 0.698, 12.59], [6.27, 8.581, 8.398], [0.687, 0.964, 6.787], [2.591, 9.126, 11.642], [1.251, 2.202, 9.984], [10.127, 7.461, 5.647], [2.932, 7.727, 10.852], [0.096, 8.623, 8.063], [5.405, 4.219, 6.426], [6.169, 5.43, 10.011], [1.073, 3.748, 7.616], [0.381, 2.865, 8.77], [3.674, 9.359, 5.581], [8.798, 4.166, 10.808], [3.021, 3.514, 5.753], [8.388, 7.075, 13.39], [0.8, 4.905, 5.292], [4.93, 3.261, 14.059], [5.961, 6.204, 14.25], [7.644, 2.214, 12.912], [0.868, 6.426, 5.86], [7.482, 4.541, 9.922], [1.425, 3.586, 6.04], [3.498, 0.993, 8.382], [4.831, 1.484, 5.685], [4.603, 10.494, 7.752], [6.496, 9.459, 10.815], [6.742, 6.724, 6.668], [9.913, 8.779, 6.6], [4.023, 2.496, 7.984], [3.529, 0.553, 9.918], [2.668, 3.894, 11.046], [4.343, 1.884, 14.597], [9.588, 1.3, 16.431], [6.857, 8.356, 6.912], [5.14, 4.834, 11.085], [3.173, 6.45, 11.883], [9.876, 3.838, 9.634], [6.631, 6.917, 10.443], [1.055, 6.288, 7.478], [3.703, 4.859, 11.767], [6.987, 7.433, 14.121], [1.317, 7.613, 8.368], [9.001, 0.687, 15.002], [0.813, 2.128, 5.637], [10.124, 10.24, 14.408], [2.126, 0.716, 7.53], [4.665, 10.486, 12.314], [2.454, 1.271, 12.097], [6.137, 9.443, 5.916], [8.4, 2.831, 11.638], [1.66, 7.346, 9.927], [3.326, 0.093, 11.43], [0.756, 3.016, 12.724], [3.888, 4.291, 13.265], [5.452, 5.758, 7.039], [6.205, 9.973, 12.308], [3.242, 7.932, 6.248], [4.287, 6.706, 6.432], [4.317, 8.049, 10.102], [4.372, 2.923, 6.441], [5.309, 5.519, 8.646], [1.678, 2.651, 11.509], [7.55, 0.063, 15.315], [0.828, 2.319, 19.566], [6.187, 5.564, 16.352], [2.586, 3.514, 21.703], [4.337, 4.928, 22.189], [3.908, 6.011, 18.417], [9.818, 6.143, 19.42], [4.336, 10.175, 22.202], [6.091, 6.04, 21.909], [6.31, 8.089, 19.679], [9.585, 3.51, 21.707], [0.836, 4.925, 22.189], [2.45, 8.634, 19.456], [9.7, 6.149, 17.395], [2.586, 0.788, 21.906], [9.546, 9.339, 19.578], [4.335, 8.801, 23.674], [9.434, 2.816, 19.605], [7.832, 3.552, 23.662], [5.722, 0.761, 19.099], [8.715, 2.096, 14.147], [9.587, 2.259, 23.291], [2.586, 8.762, 21.719], [4.333, 3.556, 23.66], [0.838, 10.173, 22.202], [9.333, 0.936, 18.781], [0.909, 10.032, 20.119], [7.114, 2.295, 19.45], [4.04, 2.651, 16.781], [8.122, 4.872, 16.154], [7.838, 4.926, 22.192], [0.836, 6.36, 23.72], [5.38, 0.997, 17.08], [4.337, 1.117, 23.719], [6.084, 3.515, 21.705], [6.084, 8.763, 21.719], [9.156, 5.35, 11.865], [8.121, 4.759, 20.074], [0.837, 1.116, 23.721], [0.839, 3.554, 23.66], [2.879, 9.491, 17.656], [2.587, 7.507, 23.298], [7.579, 9.979, 20.121], [7.842, 6.359, 23.723], [9.586, 0.782, 21.911], [6.089, 0.788, 21.909], [10.312, 5.84, 13.964], [6.211, 6.21, 18.563], [4.465, 6.563, 16.587], [0.745, 4.852, 20.088], [9.588, 6.038, 21.905], [9.585, 8.759, 21.718], [4.336, 6.361, 23.718], [6.244, 4.127, 19.52], [7.835, 10.173, 22.204], [6.087, 2.264, 23.29], [2.237, 2.305, 16.118], [2.501, 3.283, 19.59], [9.411, 3.9, 17.937], [2.902, 4.227, 17.875], [2.587, 2.264, 23.288], [4.31, 7.565, 19.745], [2.585, 6.04, 21.904], [4.45, 10.117, 20.106], [4.314, 4.703, 20.091], [6.014, 9.716, 16.19], [7.837, 1.114, 23.724], [9.588, 7.506, 23.298], [0.837, 8.801, 23.674], [6.088, 7.509, 23.3], [2.275, 6.988, 18.352], [7.832, 8.8, 23.676], [5.639, 3.995, 17.66], [9.042, 4.964, 17.135], [2.958, 9.037, 16.38], [9.33, 6.033, 13.084], [4.098, 2.128, 18.993], [0.234, 3.595, 14.964], [10.048, 7.973, 15.591], [2.119, 0.545, 14.542], [9.644, 9.588, 17.482], [6.203, 9.326, 18.106], [6.295, 8.76, 13.396], [0.383, 7.748, 19.582], [1.959, 8.516, 15.611], [9.551, 0.46, 17.521], [8.305, 7.555, 19.598], [3.526, 6.907, 14.484], [7.113, 7.85, 15.716], [4.139, 9.282, 15.588], [5.013, 4.086, 15.451]]}, "structure_after_r2SCAN": {"cell_angstrom": [10.5, 10.5, 29.0], "elements": "O Si O O O O Si O O O Si O O O Si O O Si O Si O Si O O O Si O Si Si O Si Si O O O O Si O O O O O Si O O O O O Si Si Si Si O O O O O O O O Si O O Si Si Si O O Si O Si O O Hf O Hf Hf Hf Hf O Hf O Hf Hf O O Hf O Hf O Hf O Hf O O Hf O O O Hf O Hf O O O O O O O O O O Hf O O O O O O O O O O O Hf Hf Hf O Hf O O Hf O O O O Hf O Hf O Hf O O O B B B O Sr Sr Sr O O O O O B O Sr O O O", "tags": "010100001001101001000101011101000010001111011110110101011011111010010011112211221221121212112222111112212221122121222111122212211112121112222121111111111111111111", "positions_angstrom": [[2.121, 7.28, 5.276], [5.885, 8.316, 9.91], [10.264, 1.556, 8.011], [6.331, 3.221, 13.154], [2.691, 8.242, 7.765], [8.355, 8.876, 6.83], [4.831, 10.38, 6.16], [0.05, 10.174, 6.05], [7.209, 0.808, 12.486], [6.27, 8.581, 8.398], [0.687, 0.964, 6.787], [2.599, 9.163, 11.672], [1.22, 2.24, 10.015], [10.127, 7.461, 5.647], [2.92, 7.779, 10.85], [0.096, 8.623, 8.063], [5.405, 4.219, 6.426], [6.152, 5.475, 10.024], [1.073, 3.748, 7.616], [0.381, 2.865, 8.77], [3.674, 9.359, 5.581], [8.825, 4.271, 10.762], [3.021, 3.514, 5.753], [8.399, 7.216, 13.308], [0.8, 4.905, 5.292], [4.973, 3.377, 14.032], [5.976, 6.369, 14.17], [7.64, 2.331, 12.822], [0.868, 6.426, 5.86], [7.502, 4.654, 9.889], [1.425, 3.586, 6.04], [3.498, 0.993, 8.382], [4.831, 1.484, 5.685], [4.603, 10.494, 7.752], [6.452, 9.556, 10.747], [6.742, 6.724, 6.668], [9.913, 8.779, 6.6], [4.023, 2.496, 7.984], [3.486, 0.564, 9.913], [2.651, 3.936, 11.082], [4.36, 2.017, 14.576], [9.604, 1.588, 16.329], [6.857, 8.356, 6.912], [5.119, 4.85, 11.072], [3.18, 6.506, 11.865], [9.883, 3.895, 9.579], [6.56, 6.973, 10.481], [1.055, 6.288, 7.478], [3.694, 4.912, 11.785], [7.008, 7.594, 14.053], [1.317, 7.613, 8.368], [9.011, 0.895, 14.934], [0.813, 2.128, 5.637], [10.142, 10.453, 14.357], [2.126, 0.716, 7.53], [4.663, 10.606, 12.284], [2.42, 1.318, 12.099], [6.137, 9.443, 5.916], [8.417, 2.927, 11.558], [1.644, 7.387, 9.933], [3.299, 0.149, 11.442], [0.751, 3.074, 12.77], [3.895, 4.41, 13.296], [5.452, 5.758, 7.039], [6.202, 10.104, 12.237], [3.242, 7.932, 6.248], [4.287, 6.706, 6.432], [4.277, 8.112, 10.059], [4.372, 2.923, 6.441], [5.309, 5.519, 8.646], [1.647, 2.705, 11.54], [7.578, 0.242, 15.249], [0.887, 2.66, 19.559], [6.22, 5.796, 16.279], [2.634, 3.879, 21.653], [4.385, 5.293, 22.139], [3.947, 6.31, 18.351], [9.84, 6.499, 19.393], [4.384, 10.541, 22.153], [6.139, 6.405, 21.859], [6.33, 8.403, 19.65], [9.633, 3.876, 21.657], [0.884, 5.291, 22.139], [2.468, 8.932, 19.397], [9.658, 6.499, 17.364], [2.634, 1.153, 21.857], [9.592, 9.698, 19.528], [4.383, 9.167, 23.624], [9.509, 3.178, 19.56], [7.88, 3.918, 23.612], [5.849, 1.056, 19.065], [8.686, 2.276, 14.069], [9.635, 2.625, 23.241], [2.634, 9.127, 21.669], [4.381, 3.921, 23.61], [0.885, 10.539, 22.153], [9.392, 1.303, 18.697], [0.948, 10.377, 20.067], [7.17, 2.66, 19.39], [4.088, 2.909, 16.782], [8.17, 5.139, 16.1], [7.886, 5.291, 22.142], [0.884, 6.725, 23.67], [5.466, 1.266, 17.043], [4.385, 1.482, 23.669], [6.131, 3.881, 21.655], [6.132, 9.129, 21.669], [9.182, 5.459, 11.816], [8.175, 5.105, 20.012], [0.885, 1.481, 23.671], [0.887, 3.92, 23.61], [2.857, 9.801, 17.593], [2.635, 7.872, 23.248], [7.601, 10.371, 20.047], [7.89, 6.725, 23.673], [9.634, 1.148, 21.862], [6.136, 1.154, 21.859], [10.33, 5.998, 13.911], [6.243, 6.53, 18.519], [4.479, 6.76, 16.48], [0.755, 5.209, 20.044], [9.636, 6.403, 21.855], [9.632, 9.125, 21.668], [4.384, 6.726, 23.668], [6.289, 4.474, 19.488], [7.883, 10.539, 22.155], [6.135, 2.629, 23.24], [2.28, 2.593, 16.125], [2.582, 3.578, 19.559], [9.507, 4.223, 17.864], [2.936, 4.518, 17.847], [2.635, 2.63, 23.238], [4.333, 7.889, 19.682], [2.633, 6.406, 21.854], [4.557, 10.444, 20.052], [4.345, 5.035, 20.047], [6.019, 9.978, 16.16], [7.885, 1.48, 23.674], [9.636, 7.872, 23.248], [0.885, 9.167, 23.624], [6.136, 7.874, 23.25], [2.312, 7.29, 18.292], [7.88, 9.165, 23.626], [5.612, 4.332, 17.654], [9.073, 5.283, 17.093], [2.957, 9.286, 16.342], [9.35, 6.173, 13.029], [4.165, 2.421, 18.953], [0.189, 3.79, 15.008], [10.049, 8.225, 15.534], [2.1, 0.797, 14.588], [9.674, 9.912, 17.424], [6.266, 9.584, 18.044], [6.304, 8.893, 13.311], [0.412, 8.107, 19.495], [1.97, 8.748, 15.572], [9.589, 0.784, 17.453], [8.337, 7.916, 19.613], [3.576, 7.237, 14.392], [7.12, 8.038, 15.638], [4.156, 9.51, 15.573], [5.189, 4.195, 15.408]]}, "run_times": ["melt and quench of 2 cells with the learned potential PET-MAD, 64 runs (162 atoms): 2,868 to 6,389 s each on 4 vCPUs (AMD EPYC).", "r²SCAN relaxation, 128 runs (162 atoms): 114 to 1,656 s each on 16 vCPUs (AMD EPYC, Intel Xeon).", "HSE06 single point, 4 runs (162 atoms): 556 to 766 s each on 16 vCPUs (AMD EPYC, Intel Xeon)."]}